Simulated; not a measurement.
{"material": "amorphous Hf₅₇Si₄₃ oxynitride with 12% N", "nominal_atomic_percent": {"Hf": 19.75, "N": 7.84, "O": 57.52, "Si": 14.9}, "how_its_cells_were_made": "The learned potential PET-MAD-S 1.6 cooled 6 melts of about 101 atoms (starting temperature 4200 to 4500 K) at 92 to 99 K/ps, with its pressure corrected to DFT's, to 45% of their starting temperature, and then to 300 K in a few ps. VASP, in r²SCAN+rVV10 without spin, then relaxed each glass's atoms and volume at 0 K. Springs kept the hot anions from pairing. So fast a quench leaves more disorder than a real glass has, and the composition may really crystallise or unmix.", "cell": "Number 4 of 6. One cell's values scatter about the glass's.", "atoms_in_the_cell": {"Hf": 20, "N": 8, "O": 58, "Si": 15}, "structure": {"method": "A learned potential's quench, last relaxed in r²SCAN+rVV10 by our DFT code.", "cubic_cell_side_angstrom": 10.849, "positions_angstrom": {"Hf": [[2.99, 4.37, 7.44], [5.46, 1.99, 8.34], [2.46, 5.97, 4.36], [5.75, 7.19, 0.45], [0.26, 3.04, 6.56], [10.73, 5.0, 9.93], [7.22, 1.21, 0.14], [7.82, 4.45, 0.13], [8.6, 7.19, 4.64], [9.78, 10.15, 0.22], [0.71, 1.44, 3.87], [3.14, 7.79, 6.94], [0.77, 8.73, 3.1], [2.78, 1.03, 6.71], [0.19, 6.74, 7.29], [8.11, 3.43, 7.74], [5.75, 9.65, 8.29], [6.81, 10.38, 3.0], [8.13, 7.48, 8.8], [8.86, 0.35, 7.85]], "N": [[2.45, 6.4, 8.26], [3.65, 4.42, 9.55], [10.4, 2.91, 4.55], [3.94, 7.69, 4.58], [3.77, 7.16, 10.74], [4.88, 10.34, 3.86], [7.22, 1.56, 7.48], [10.47, 10.6, 3.45]], "O": [[6.15, 8.54, 9.98], [2.83, 1.27, 4.4], [1.12, 8.58, 7.53], [7.99, 9.37, 4.32], [6.5, 6.98, 7.67], [4.12, 1.89, 10.47], [3.85, 8.81, 8.62], [3.89, 9.94, 0.16], [1.52, 5.68, 10.73], [9.47, 5.81, 0.7], [1.95, 4.42, 5.58], [9.49, 10.56, 6.11], [3.61, 3.87, 1.38], [4.35, 5.87, 6.5], [5.83, 7.73, 2.51], [10.16, 6.87, 9.1], [10.06, 3.31, 0.16], [1.62, 7.02, 5.76], [8.14, 10.6, 1.4], [5.74, 0.48, 1.38], [9.72, 5.65, 4.26], [0.19, 0.76, 0.5], [1.36, 6.81, 3.06], [1.92, 0.11, 8.28], [4.44, 5.52, 3.31], [7.86, 3.89, 3.94], [4.26, 2.82, 6.97], [6.45, 6.51, 4.94], [9.21, 4.25, 6.28], [8.75, 4.65, 9.18], [3.0, 9.79, 5.89], [8.65, 8.24, 10.79], [5.53, 3.14, 3.05], [7.09, 6.18, 10.21], [9.8, 2.19, 7.84], [10.61, 8.43, 1.36], [1.68, 8.98, 10.07], [7.3, 1.27, 3.69], [1.67, 2.88, 10.61], [0.43, 4.77, 7.94], [6.86, 3.0, 9.84], [10.27, 8.39, 4.67], [5.96, 0.38, 9.68], [9.08, 7.13, 6.72], [8.52, 7.37, 2.57], [8.71, 0.63, 9.93], [6.58, 4.48, 6.9], [7.63, 2.8, 1.53], [2.34, 9.86, 3.04], [4.57, 0.37, 7.61], [5.33, 8.95, 6.36], [0.88, 2.55, 2.22], [6.02, 5.09, 1.28], [1.93, 2.68, 7.68], [0.9, 1.22, 5.92], [3.37, 1.0, 1.89], [7.79, 9.39, 8.13], [10.36, 9.94, 9.05]], "Si": [[9.32, 4.12, 4.63], [9.55, 9.93, 4.67], [0.43, 2.35, 0.71], [7.11, 2.75, 3.1], [5.98, 5.93, 6.58], [9.31, 7.37, 1.17], [3.28, 8.7, 10.17], [3.42, 0.21, 3.32], [4.28, 0.57, 0.63], [4.9, 4.35, 2.2], [1.07, 9.69, 8.7], [4.35, 9.31, 5.1], [2.87, 5.96, 9.85], [3.23, 3.3, 10.73], [5.23, 6.94, 3.8]]}}, "density": {"method": "The volume that VASP's r²SCAN+rVV10 gave after the learned potential's quench.", "known_error": "It was 4% from the measured density (root mean square) in 45 oxide glasses and dense films.", "g_per_cm3": 6.54}, "thermal_conductivity": {"method": "Calculated by the harmonic theory of Allen and Feldman, in r²SCAN+rVV10 without spin, by our plane-wave PAW DFT code. That relaxed the cell's atoms again at its volume, to 0.003 eV/Å, and found its force constants by perturbation theory, at 500 eV and Γ. They were interpolated to 4×4×4 wavevectors, with the long-ranged forces of the Born charges. A mode's diffusivity sums its couplings to the others by the heat flux, and we gave that sum's delta function a Gaussian's standard deviation of 1.3 meV, which is four spacings of the lower half of the modes. The modes have Bose–Einstein statistics, and the structure is frozen at every temperature. Anharmonicity, the long free paths of sound waves, any electrons' heat and a film's interfaces are left out.", "known_error": "It usually reads low, and it failed its check on films. For about 55 bulk oxide glasses at room temperature, it gave a median 0.8 of the measured value, and 0.65 to 1.1 for eight in ten. About a quarter of those were measured as diffusivities, which we multiplied by our own heat capacities. For 19 oxide and nitride films the median was 0.8 too, but that range was 0.5 to 1.6, and it predicted the changes between one laboratory's films no better than assuming none. In–Zn and In–Ga–Zn oxides read 0.45 to 0.75, and no oxide of Hf or Zr could be checked. Other temperatures are nearly unchecked, and the cold values can be much lower still, as Si₃N₄'s was at 100 K.", "at_300_k_w_per_m_k": 0.679, "along_x_y_and_z_at_300_k_w_per_m_k": [0.676, 0.717, 0.644], "by_temperature_w_per_m_k": {"100 K": 0.332, "150 K": 0.456, "200 K": 0.552, "250 K": 0.625, "300 K": 0.679, "400 K": 0.753, "500 K": 0.797, "600 K": 0.825}}, "dielectric_response": {"method": "Perturbation theory in r²SCAN+rVV10 by our DFT code, on a shifted 2×2×2 mesh, with the ions' part from the harmonic modes at Γ. One soft mode can dominate that part in a cell.", "known_error": "These weren't themselves checked against measurements. In 356 oxide cells both constants were a median 2% above those of a method in VASP, whose static constant erred by about 25% against measured oxides. That one was 1.6 to 1.8 times too high for five of nine films with much La or Zr, and only 0.4 to 0.6 of the four highest measured constants, those of Nb₂O₅, SrTa₂O₆, LaLuO₃ and a bismuth borate.", "electronic_dielectric_constant": 3.68, "static_dielectric_constant": 13.3, "mean_born_charges_e": {"Hf": 4.73, "N": -2.52, "O": -2.19, "Si": 3.51}}, "run_times": ["r²SCAN+rVV10 relaxation, perturbation theory with a field and Allen–Feldman sums in our DFT code (101 atoms): 698 s on 16 vCPUs (AMD EPYC)."]}